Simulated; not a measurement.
{"formula": "Gd3ScO6", "space_group": "Cmc2_1", "property": "dielectric response", "method": {"name": "r²SCAN finite displacements for the vibrations and the Born charges, by forces and Berry phases, and HSE06 perturbation theory for the electronic permittivity, at 0 K, in its magnetic order", "program": "dft", "known_error": "In our tests of this method on magnetic insulators in which HSE06 gave a value, most of them with a U, the electronic permittivity was typically 5% from the measured one (12 crystals, whose mean errors reached 10%), and the static one typically 7% (15, many measured at room temperature, whose mean errors reached 21%)."}, "notes": ["Perturbation theory here doesn't take r²SCAN with spin, so the electronic permittivity is HSE06's, on the same structure.", "The indices and the reflectance, at normal incidence, hold well below the gap and above the vibrations, and the polarisability is by Clausius and Mossotti's relation. A single permittivity is a mean over directions, and the single index and the reflectance follow from the mean electronic permittivity. The principal indices are listed lowest first, and the birefringence is their spread.", "Tensors have x along a and y in the plane of a and b, and a Born tensor is that of the atom at its site's listed position, with a row for each direction of the field. An element's sites are numbered in the structure's order.", "The listed frequencies are harmonic, at Γ and transverse, with each degenerate set given once. Stability away from Γ wasn't calculated.", "The static permittivity is for a cell that keeps its shape, so it leaves out any part from a piezoelectric strain.", "The remaining notes are on the crystal's structure and ground state.", "The gap in r²SCAN is typically 20 to 30% too narrow, by our tests.", "r²SCAN can choose the wrong magnetic order, or give one to a crystal that really has none."], "caution": "The crystal's structure or ground state is in some doubt; see the notes after the results.", "values": {"static_permittivity": 16.9, "electronic_permittivity": 3.96, "ionic_permittivity": 12.9, "refractive_index": 1.99, "principal_refractive_indices": [1.971, 1.982, 2.017], "birefringence": 0.045, "reflectance_below_the_gap": 0.11, "electronic_polarisability_Å3_per_formula_unit": 16.7, "static_permittivity_tensor": [[16.8, 0, 0], [0, 15.3, 0], [0, 0, 18.5]], "electronic_permittivity_tensor": [[3.93, 0, 0], [0, 3.89, 0], [0, 0, 4.07]], "born_charges_e": [{"site": "Gd1", "mean": 3.85, "tensor": [[3.64, 0, 0], [0, 3.92, 0.01], [0, 0.08, 4.0]]}, {"site": "Gd2", "mean": 3.92, "tensor": [[4.08, 0.28, 0.34], [0.24, 3.82, -0.12], [0.22, 0.01, 3.86]]}, {"site": "Sc", "mean": 3.47, "tensor": [[2.97, 0, 0], [0, 3.21, -0.16], [0, 0.04, 4.22]]}, {"site": "O1", "mean": -2.59, "tensor": [[-2.17, 0, 0], [0, -2.52, -0.37], [0, -0.45, -3.07]]}, {"site": "O2", "mean": -2.49, "tensor": [[-2.35, 0, 0], [0, -2.54, -0.14], [0, -0.2, -2.57]]}, {"site": "O3", "mean": -2.47, "tensor": [[-2.44, 0.53, -0.15], [0.57, -2.57, -0.23], [-0.08, -0.22, -2.39]]}, {"site": "O4", "mean": -2.57, "tensor": [[-2.68, -0.06, -0.13], [-0.05, -2.28, -0.15], [-0.04, -0.1, -2.75]]}], "infrared_active_frequencies_cm-1": [86, 90, 101, 104, 119, 119, 122, 161, 164, 173, 175, 203, 206, 213, 217, 238, 261, 279, 287, 292, 293, 309, 317, 324, 333, 338, 357, 385, 396, 404, 406, 415, 431, 431, 451, 489, 491, 502, 530, 554, 557, 591, 621, 642], "permittivity_that_each_adds": [0.18, 0.08, 0.24, 0.56, 0.08, 0.09, 0.02, 0.01, 1.01, 0.03, 0.22, 1.28, 0.73, 0.74, 0.19, 0.11, 0.0, 0.89, 1.38, 0.0, 0.29, 0.63, 0.0, 1.75, 0.3, 0.54, 0.03, 0.03, 0.32, 0.06, 0.17, 0.21, 0.0, 0.17, 0.09, 0.06, 0.14, 0.02, 0.0, 0.1, 0.14, 0.0, 0.0, 0.05], "other_optical_frequencies_cm-1": [75, 97, 130, 144, 203, 217, 256, 310, 355, 369, 400, 511, 590], "highest_polar_longitudinal_frequency_cm-1": 683}, "structure": {"cell": {"a": 9.063, "b": 11.091, "c": 5.597}, "sites": [["Gd", "4a", 0, 0.1033, 0], ["Gd", "8b", 0.1993, 0.3877, 0.0514], ["Sc", "4a", 0, 0.3392, 0.5671], ["O", "4a", 0, 0.2777, 0.2264], ["O", "4a", 0, 0.4827, 0.8234], ["O", "8b", 0.1548, 0.25, 0.7412], ["O", "8b", 0.1599, 0.0135, 0.2743]], "relaxed_in": "r²SCAN", "starting_structure": "a calculated one from the Open Quantum Materials Database"}, "ground_state": {"method": "r²SCAN", "program": "dft", "energy_above_hull_meV_per_atom": 58, "magnetic_order": "antiferromagnetic", "kind_of_order_is_decided_in_this_method": false}, "notes_on_the_results": {"notes": ["Of the 12.9 that the ions add to the mean permittivity, 1.75 comes from the vibration at 324 cm⁻¹ (kinetic energy 61% O and 31% Sc), 1.38 from that at 287 cm⁻¹ (82% O and 11% Sc) and 1.28 from that at 203 cm⁻¹ (38% O, 35% Sc and 27% Gd). The lowest vibration that adds 0.1 or more is at 86 cm⁻¹ (63% Gd, 19% Sc and 18% O), and adds 0.18. The polar vibrations' mean frequency, weighted by what each adds and taken over inverse squares, is 204 cm⁻¹.", "The lowest optical vibration's kinetic energy is 84% Gd, and the highest one's 95% O.", "For comparison, the crystal was relaxed again and calculated wholly in PBEsol. Its volume there is 2.2% smaller. Its gap on the k-mesh is then 3.30 eV. That gives a mean electronic permittivity of 4.78 and a static one of 18.1, with the lowest vibration at 73 cm⁻¹. That relaxation, and any run in PBEsol with phonons or Berry phases, count in this record's times, but not in its values.", "The remaining notes are on the crystal's structure and ground state.", "The crystal lies 58 meV per atom above another structure of this formula, one built by analogy with a form of Ho₃ScO₆, in space group R-3.", "The magnetic order is undecided, since the lowest states are too close to rank with confidence.", "The gap depends on the order: in r²SCAN and on the same k-points, another state, with a net moment of 7.0 μB per formula unit, has a gap that is 0.08 eV narrower."]}, "run_times": {"this_property": ["r²SCAN finite-difference Γ-point phonons with their ground state (20 atoms, 36 k-points, spin-polarised): 11 min on 16 vCPUs (AMD EPYC).", "r²SCAN single point with Berry-phase polarisation, 35 runs (20 atoms, 4×4×4 k-mesh, spin-polarised): 13 to 63 s each on 16 vCPUs, summing to 17 min.", "HSE06 single point (20 atoms, 8 k-points, spin-polarised): 34 s on 16 vCPUs (AMD EPYC).", "HSE06 DFPT permittivity and Born charges with their ground state (20 atoms, 8 k-points, further k-points of its own for the field's response, spin-polarised): 5.7 min on 16 vCPUs (AMD EPYC).", "PBEsol single point (20 atoms, 36 k-points, spin-polarised): 18 s on 4 vCPUs (AMD EPYC 9R45).", "PBEsol single point (20 atoms, 180 k-points, spin-polarised): 25 s on 16 vCPUs (AMD EPYC).", "PBEsol relaxation (20 atoms, 36 k-points, spin-polarised, 6 steps): 40 s on 4 vCPUs (Intel Xeon 6975P-C).", "PBEsol single point with band energies, 2 runs (20 atoms, 180 k-points, spin-polarised): 37 s (bands at 25 k-points) and 57 s (bands at 91 k-points) on 16 vCPUs.", "PBEsol single point with band energies (20 atoms, 180 k-points, bands at 8 k-points, spin-polarised): 72 s on 4 vCPUs (AMD EPYC 9R45).", "PBEsol DFPT Γ-point phonons, permittivity and Born charges with their ground state (20 atoms, 36 k-points, further k-points of its own for the field's response, spin-polarised): 1.9 min on 16 vCPUs (AMD EPYC).", "Together these used 10 vCPU-hours."]}}